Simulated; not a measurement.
{"title": "A matched pair for the selective deposition of Mo: Mo(CO)₆, with Hacac as the inhibitor, on Mo(110) and on Si₃N₄", "precursor": "Mo(CO)₆ [hexacarbonylmolybdenum]", "inhibitor": "Hacac [acetylacetone (enol)]", "co-reactant": "H₂ [hydrogen]", "series": ["Selective deposition: each precursor, after Hacac [acetylacetone (enol)], on two surfaces. The first is bare Mo(110), and the second is amorphous Si₃N₄ with 4.3 NH₂ and 4.3 NH per nm²", "Selective deposition: Mo(CO)₆ [hexacarbonylmolybdenum], after each inhibitor, on two surfaces. The first is bare Mo(110), and the second is amorphous Si₃N₄ with 4.3 NH₂ and 4.3 NH per nm²"], "method": "Plane-wave PAW DFT, on periodic slabs. Learned potentials quenched any glass and proposed the poses and paths, and r²SCAN+rVV10 refined the lowest, so it gives the structures, bond lengths and charges. The other functionals' energies are single points on those structures, with hybrids only where the slab has a gap. A lower pose or path may exist, and only a few sorts of first reaction were searched. On a layer those were up to three sorts at what is left of the surface, and one attack on the inhibitor.", "known_errors": "Such calculations failed our test of whether they predict a measured selectivity. A kinetic rule, which we fixed beforehand, turned their energies into a call of growth on one surface, on the other, or with no selectivity. It was right for 22 of 50 published cases (44%), where always saying “no selectivity” is right for 25. Of the 25 selective cases it got 6 and had 3 backwards, and it called 9 of the other 25 selective. Where all the functionals agreed it was right for 19 of 38. On 24 further cases it got 11, as does that same guess. This tests the slabs, the energies and that rule together, and says nothing of any one energy's accuracy. The simpler comparisons of rates that are given here weren't tested themselves, and neither they nor the methods' agreement should be read as a forecast of whether or where a film grows. Each surface is one small, ideal patch, which is taken to stay as it is. A rate is that of the most reactive site that was found, however scarce, so a face with few such sites can seem as reactive as one with many. Steps, grain boundaries, dirt, later reactions, the precursor's decomposition in the gas and the growth of nuclei are left out, so a ratio of first steps' rates isn't a film's selectivity. This method's transition states missed our check against measurements: r²SCAN+rVV10 put 18 of 19, mostly of small molecules on silicon and metals, lower against the gas than experiments do, and was off by 0.38 eV on average (76% of their mean size, or 3.7 decades in a rate at 250 °C), and rev-vdW-DF2 by 0.30 eV (59%). A second check judged r²SCAN+rVV10's mean errors by pass marks that we fixed beforehand. Its measurements are mostly of small molecules, and its desorptions mostly of weakly bound ones, near 200 K. The 55 free-energy barriers to desorption from metals were 22% off, mostly too high, which passes, but is no better than guessing one value for all (rev-vdW-DF2 was 30% off, mostly too low, and misses). Without Au and Ag r²SCAN+rVV10's error is 32%, which would miss. The 31 on bare oxides and graphite were 18% off, which passes (rev-vdW-DF2 was 29% off, and misses). The 20 prefactors of desorption were 1.5 decades off, mostly too high, which only just passes, but is no better than guessing one value for all. The 16 free-energy barriers to a first reaction on metals were 26% off, mostly too low, which misses (rev-vdW-DF2 was 26% off, mostly too low, and misses). The 14 free-energy barriers to a layer's decomposition on metals were 51% off, mostly too high, which misses, and is no better than guessing one value for all (rev-vdW-DF2 was 50% off, and misses). The worst was four times too high, in a perfect layer that left its fragments no free site, and 3 more layers gave no value. The 10 chances that a precursor reacts at a collision were 4.2 decades off, too high in 8, which misses, and is no better than guessing one value for all (rev-vdW-DF2 was 4.0 decades off, too high in 8, and misses). About half of those references are our estimates from the dose that saturates a face, whereas the calculation is for its best site. The 12 chances that H₂ or CH₄ reacts at a collision with a metal were 1.6 decades off, too high in 12, which passes (rev-vdW-DF2 was 1.0 decades off, too high in 10, and passes). The 43 full layers' densities were 27% off, which misses. On metals the outcome was right for 42 of 43 molecules that react on heating, and 18 of 27 that leave whole, which misses. Another 5 of its slowest cases hadn't ended. No rate was checked for a precursor of Mo, Ru or Hf, on a native oxide, or for any precursor on a layer. The Si₃N₄ slab isn't in its lowest form. The values here count from the slab as it was prepared, unless they say otherwise.", "definitions": "Energies are electronic ones, in eV, with no zero-point term. A binding energy, a top and a reaction energy count from the surface and the molecule apart, and are negative where they lie lower. A reaction's top is its highest saddle, or what stands in for one, and its products may lie higher still. Its barrier is that top above the whole molecule's bound state, as it's given. No barrier was searched between that state and the gas or a path's start, so the desorption barrier is taken as the binding's size. A reaction's values are those of the site where its path was followed, and its product may lie lower at another. A table of the fastest reaction's rates takes each method's own fastest at each temperature. But on a layer each reaction's way in from the gas was followed too, and gives the top where it's the harder step. A layer's loss counts from the intact layer, with any co-reactant apart. It's that of one of the better-held molecules, so a weaker one may go sooner, and the last ones later. A method that has no value for it is given r²SCAN+rVV10's in the fates. Those and the uptakes are a freshly dosed layer's, before any co-reactant. A star marks what is bound to the surface, and ·H a molecule or ligand that has taken up a hydrogen.", "rates": {"about": "Rates are by transition-state theory, from each named method's energies on r²SCAN+rVV10's structures, with a value for each temperature. The spread is the range of the methods' logarithms. rev-vdW-DF2 and optB88-vdW are close kin, so their agreement shows little. Gases are ideal, with their translation, rigid rotation, symmetry number and spin. Calculated vibrations are r²SCAN+rVV10's harmonic ones, of the whole molecule and of the surface's light atoms that it engages. A small imaginary one counts as real, and any under 50 cm⁻¹ is raised to that. Estimated vibrations come from a rule of ours, which turns a gas's rigid motions into soft vibrations and is fitted to calculated ones, so their prefactors are only typical ones. On 919 calculated states, most of them outside that fit, it misses the free energy's thermal part by 12% on average (about 13-fold in a rate at 280 °C), and by far more with bulky ligands, so it's shifted to match a like calculated state where there is one. For a bulky precursor that is bonded or reacting on an insulator's layer, that shift instead comes from fits of ours to how tightly its structure is held, made on about 4,000 calculated states. With each face left out in turn, they miss those states' thermal part by 5% on average (about threefold in a rate at 250 °C). They're less sure in the most crowded states, and at a top that is no saddle. On a conductor's layer the same fits are used, and are less sure, since they were made on insulators. They're corrected there by half of their mean miss on the clean face, for that precursor or else for others. Every site is taken to cover 0.2 nm², to match the calculated one, to ignore its neighbours and to trap each molecule that strikes it while it's empty. Desorption follows from that by detailed balance. “At once” marks a constant over kT/h, about 10¹³ s⁻¹, where this theory fails and no spread is given. A reaction's rate is how fast an unreacted site is converted for good, if that were its only reaction. A product can fall back until its by-product leaves, or until a further step uses it up, which is assumed to take a second. Only the time that a site spends unreacted is counted, so a rate can exceed that step's. A layer's group that leaves as a molecule counts as lost only once it's in the gas. An H atom that splits off an arriving molecule on a metal is assumed not to return. The rate includes the wait for a molecule, so it can't exceed the collisions, and methods that all reach that limit may still differ on the barrier. Tunnelling, other conformers and a weakly bound molecule's free gliding are left out, so the spread isn't the whole error. These are single steps on an ideal face, and not rates of growth.", "celsius": [150, 250, 350], "pressures_Pa": {"precursor": 10, "inhibitor": 100, "co-reactant": 100}}, "surfaces": {"Mo(110)": {"is": "bare Mo(110)", "work_function_eV": {"r²SCAN+rVV10": 4.74}}, "Si₃N₄": {"is": "amorphous Si₃N₄ with 4.3 NH₂ and 4.3 NH per nm²", "note": "This is one patch of 1.2 nm² of one glass, whose sites differ from each other and from other patches'. Its top has tetrahedra that share an edge, which may be unusually reactive.", "slab's_band_edges_from_the_vacuum_eV": {"r²SCAN+rVV10": {"highest_filled": -4.53, "lowest_empty": -0.76}, "HSE06-D3(BJ)": {"highest_filled": -5.15, "lowest_empty": -0.75}}}}, "precursor_on_the_clean_surfaces": {"Mo(110)": {"cell": "1.12 nm², 64 atoms before the gas, 3×3 k-points and 540 eV", "doubts": ["Some of these results are doubtful; see the notes after them."], "whole_molecule": {"held_by": "9 bonds between its C and the face's Mo, 4 bonds between its Mo and the face's Mo and 5 bonds between its O and the face's Mo", "shortest_distances_Å": {"its C to the face's Mo": 2.02, "its Mo to the face's Mo": 2.69, "its O to the face's Mo": 2.12}, "its_most_stretched_bond": "Mo–C, by 22%", "bader_charge_of_the_bound_molecule_e": -3.18, "binding_energy_eV": {"r²SCAN+rVV10": -5.35, "rev-vdW-DF2": -4.77, "optB88-vdW": -4.51, "spread": "0.84 eV (16%)"}, "vibrations": "calculated", "desorption": {"log10_prefactor_per_second_at_250_C": 20.0, "log10_rate_constant_per_second": {"r²SCAN+rVV10": [-44.3, -32.0, -23.7], "rev-vdW-DF2": [-37.4, -26.4, -19.0], "optB88-vdW": [-34.3, -23.9, -16.9], "spread": [10.0, 8.1, 6.8]}}}, "fastest_reaction_by_r²SCAN+rVV10_at_250_C": {"equation": "Mo(CO)₆ → Mo(CO)₅* + CO*", "doubts": ["Some of these results are doubtful; see the notes after them."], "sort": "scission of its Mo–CO bond", "lengths_at_its_top_Å": {"Mo–C, parting": 2.7}, "bader_charge_of_the_gas's_atoms_at_its_end_e": -3.06, "reaction_energy_eV": {"r²SCAN+rVV10": -5.92, "rev-vdW-DF2": -5.3, "optB88-vdW": -5.03, "spread": "0.89 eV (15%)"}, "vibrations": "calculated", "log10_prefactor_per_second_at_250_C": 12.5, "notes_on_the_results": {"doubts": ["One of its bonds parts where no saddle was located, so its saddle is that of another stage.", "Its reaction energy is that of a lower form of the product, to which no way was calculated."]}}, "notes_on_the_results": {"doubts": ["The bound molecule has a bond far longer than in the gas (Mo–C, by 22%), so it's only loosely called whole."]}}, "Si₃N₄": {"whole_molecule": {"held_by": "1 hydrogen bond between its O and the face's H", "shortest_distances_Å": {"its O to the face's H": 2.25}, "bader_charge_of_the_bound_molecule_e": -0.04, "binding_energy_eV": {"r²SCAN+rVV10": -0.55, "rev-vdW-DF2": -0.41, "optB88-vdW": -0.62, "HSE06-D3(BJ)": -0.67, "ωB97M-V": -0.6, "spread": "0.26 eV (47%)"}, "vibrations": "calculated", "desorption": {"log10_prefactor_per_second_at_250_C": 16.8, "log10_rate_constant_per_second": {"r²SCAN+rVV10": [11.6, 12.6, "at once"], "rev-vdW-DF2": ["at once", "at once", "at once"], "optB88-vdW": [10.7, 11.9, 12.7], "HSE06-D3(BJ)": [10.1, 11.4, 12.3], "ωB97M-V": [10.9, 12.1, 12.8]}}}, "fastest_reaction_by_r²SCAN+rVV10_at_250_C": {"equation": "Mo(CO)₆ → Mo(CO)₅* + CO", "sort": "loss of its CO to the gas", "lengths_at_its_top_Å": {"Mo–C, parting": 2.66, "Mo–N, forming": 2.89}, "reaction_energy_with_the_by_product_in_the_gas_eV": {"r²SCAN+rVV10": -0.04, "rev-vdW-DF2": 0.04, "optB88-vdW": -0.15, "HSE06-D3(BJ)": -0.2, "ωB97M-V": -0.19, "spread": "0.24 eV"}, "desorption_barrier_of_the_by_product_eV": {"r²SCAN+rVV10": 0.32, "rev-vdW-DF2": 0.29, "optB88-vdW": 0.37, "HSE06-D3(BJ)": 0.35, "ωB97M-V": 0.32, "spread": "0.08 eV (25%)"}, "vibrations": "calculated", "log10_prefactor_per_second_at_250_C": 12.6}, "other_reactions": [{"equation": "Mo(CO)₆ → MoC₆O₆(NH₂)*, with what it took from the face in brackets", "doubts": ["Some of these results are doubtful; see the notes after them."], "r²SCAN+rVV10": {"reaction_energy_eV": -0.6}, "notes_on_the_results": {"doubts": ["Its reaction energy is that of a lower form of the product, to which no way was calculated."]}}]}}, "inhibitor_on_the_clean_surfaces": {"Mo(110)": {"cell": "1.12 nm², 64 atoms before the gas, 3×3 k-points and 540 eV", "whole_molecule": {"held_by": "2 bonds between its O and the face's Mo and 6 bonds between its C and the face's Mo", "shortest_distances_Å": {"its O to the face's Mo": 2.04, "its C to the face's Mo": 2.22}, "its_most_stretched_bond": "C–O, by 10%", "bader_charge_of_the_bound_molecule_e": -1.25, "binding_energy_eV": {"r²SCAN+rVV10": -2.92, "rev-vdW-DF2": -2.55, "optB88-vdW": -2.43, "spread": "0.49 eV (17%)"}, "vibrations": "calculated", "desorption": {"log10_prefactor_per_second_at_250_C": 20.3, "log10_rate_constant_per_second": {"r²SCAN+rVV10": [-14.8, -8.1, -3.6], "rev-vdW-DF2": [-10.4, -4.5, -0.5], "optB88-vdW": [-9.0, -3.3, 0.4], "spread": [5.8, 4.8, 4.0]}}}, "fastest_reaction_by_r²SCAN+rVV10_at_250_C": {"equation": "Hacac → C₅H₇O₂* + H*, by C–H scission", "doubts": ["Some of these results are doubtful; see the notes after them."], "sort": "scission of one of its C–H bonds", "lengths_at_its_top_Å": {"C–H, parting": 1.49}, "bader_charge_of_the_gas's_atoms_at_its_end_e": -1.76, "vibrations": "calculated", "log10_prefactor_per_second_at_250_C": 13.2, "notes_on_the_results": {"doubts": ["Its reaction energy is that of a lower form of the product, to which no way was calculated."]}}, "other_reactions": [{"equation": "Hacac → acac* + H*, by O–H scission"}]}, "Si₃N₄": {"whole_molecule": {"held_by": "2 hydrogen bonds between its O and the face's H", "shortest_distances_Å": {"its O to the face's H": 2.11}, "bader_charge_of_the_bound_molecule_e": 0.0, "binding_energy_eV": {"r²SCAN+rVV10": -0.72, "rev-vdW-DF2": -0.67, "optB88-vdW": -0.85, "HSE06-D3(BJ)": -0.76, "ωB97M-V": -0.76, "spread": "0.18 eV (25%)"}, "vibrations": "calculated", "desorption": {"log10_prefactor_per_second_at_250_C": 17.4, "log10_rate_constant_per_second": {"r²SCAN+rVV10": [10.2, 11.6, 12.5], "rev-vdW-DF2": [10.8, 12.0, 12.9], "optB88-vdW": [8.6, 10.3, 11.4], "HSE06-D3(BJ)": [9.7, 11.2, 12.2], "ωB97M-V": [9.6, 11.1, 12.1], "spread": [2.2, 1.7, 1.5]}}}, "fastest_reaction_by_r²SCAN+rVV10_at_250_C": {"equation": "NH₂* + Hacac → acac* + NH₃ (one of its paths)", "doubts": ["Its top is the highest structure on the lowest way through all that DFT's search calculated, and may be no true saddle.", "Some of these results are doubtful; see the notes after them."], "sort": "condensation of its O–H with the face's N–H group", "lengths_at_its_top_Å": {"O–H, parting": 1.83, "H–N, forming": 1.02, "Si–O, forming": 1.73}, "reaction_energy_with_the_by_product_in_the_gas_eV": {"r²SCAN+rVV10": -0.43, "rev-vdW-DF2": -0.37, "optB88-vdW": -0.56, "HSE06-D3(BJ)": -0.5, "ωB97M-V": -0.58, "spread": "0.21 eV (49%)"}, "vibrations": "calculated", "log10_prefactor_per_second_at_250_C": 11.9, "notes_on_the_results": {"doubts": ["An approximate top stands in for its transition state, so its rate is rough."]}}, "other_reactions": [{"equation": "Hacac → acac* + H*, by O–H scission, opening one of the face's Si–N bonds", "notes_on_the_results": {"doubts": ["At 250 °C its product mostly falls back."]}}, {"equation": "NH₂* + Hacac → acac* + NH₃ (one of its paths)", "r²SCAN+rVV10": {"reaction_energy_with_the_by_product_in_the_gas_eV": -0.04, "the_same_with_the_product_settled_to_a_lower_form_which_the_rates_do_not_use_eV": -0.2}}]}}, "inhibitor_layers": {"Mo(110)": {"form": "a layer of C₅H₇O₂ from Hacac, held by C–Mo and O–Mo bonds (Hacac → C₅H₇O₂* + ½ H₂)", "height_Å": 4.3, "bonds_to_the_face": {"C–Mo": {"for_each_molecule": 4.0, "mean_Å": 2.37}, "O–Mo": {"for_each_molecule": 4.6, "mean_Å": 2.19}}, "share_of_the_face_hidden_from_above": 0.97, "widest_opening_from_above_Å": 0.9, "widest_opening_with_one_missing_Å": 2.8, "energy_of_adding_the_first_eV": {"r²SCAN+rVV10": -3.29, "rev-vdW-DF2": -3.01, "optB88-vdW": -2.99, "spread": "0.30 eV (9%)"}, "loss_by_H₂": {"equation": "C₅H₇O₂* + H₂ → Hacac + H*", "doubts": ["Some of these results are doubtful; see the notes after them."], "reaction_energy_with_the_by_product_in_the_gas_eV": {"r²SCAN+rVV10": 1.3, "rev-vdW-DF2": 1.06, "optB88-vdW": 1.21, "spread": "0.24 eV (18%)"}, "vibrations": "calculated", "log10_rate_per_molecule_per_second": {"r²SCAN+rVV10": [-5.8, -3.1, -1.9], "rev-vdW-DF2": [-5.5, -3.8, -2.6], "optB88-vdW": [-6.2, -4.4, -3.1], "spread": [0.7, 1.3, 1.2]}, "notes_on_the_results": {"doubts": ["The layer is crowded, in that its weakest molecule gains 2.1 eV less than a lone one in r²SCAN+rVV10. Any one molecule's loss can relieve that, so a fast loss may only thin the layer."]}}}, "Si₃N₄": {"form": "a layer of C₅H₇O₂ from Hacac, held by O–Si bonds, in place of some of the face's NH₂ (Hacac + NH₂* → C₅H₇O₂* + NH₃)", "molecules_in_the_cell": 4, "molecules_per_nm2": 3.4, "height_Å": 4.0, "bonds_to_the_face": {"O–Si": {"for_each_molecule": 1.0, "mean_Å": 1.68}}, "hydrogen_bonds": {"the face's N–H to its O": {"for_each_molecule": 1.0, "mean_Å": 2.02}}, "share_of_the_face_hidden_from_above": 0.93, "widest_opening_from_above_Å": 1.2, "widest_opening_with_one_missing_Å": 3.9, "face's_protons_left_in_the_cell": {"N–H": 7}, "energy_of_adding_the_first_eV": {"r²SCAN+rVV10": -0.43, "rev-vdW-DF2": -0.37, "optB88-vdW": -0.56, "HSE06-D3(BJ)": -0.5, "ωB97M-V": -0.58, "spread": "0.21 eV (49%)"}, "notes_on_the_results": {"doubts": ["By r²SCAN+rVV10 this form wouldn't be taken up in 100 s at 100 Pa and then stay for a second, between 100 and 300 °C, so the layer may not form."]}}}, "precursor_on_a_full_layer": {"Mo(110)": {"cell": "1.54 nm², with 158 atoms in the slab and its layer, 2×2 k-points and a cutoff of 540 eV", "whole_molecule": {"held_by": "no bond or hydrogen bond, going by distances", "shortest_distances_Å": {"its C to an inhibitor's H": 2.71}, "height_of_its_Mo_above_the_undisturbed_layer's_highest_heavy_atom_Å": 3.4, "bader_charge_of_the_bound_molecule_e": -0.04, "binding_energy_eV": {"r²SCAN+rVV10": -0.47, "rev-vdW-DF2": -0.38, "optB88-vdW": -0.57, "spread": "0.19 eV (40%)"}, "vibrations": "estimated", "desorption": {"log10_prefactor_per_second_at_250_C": 16.4, "log10_rate_constant_per_second": {"r²SCAN+rVV10": [12.2, 13.0, "at once"], "rev-vdW-DF2": ["at once", "at once", "at once"], "optB88-vdW": [10.9, 12.0, 12.7]}}}, "other_reactions": [{"equation": "[C₅H₇O₂]* + Mo(CO)₆ → [C₅H₇O₂]Mo(CO)₅* + CO, where the inhibitor's group is in square brackets", "doubts": ["Some of these results are doubtful; see the notes after them."], "r²SCAN+rVV10": {"reaction_energy_with_the_by_product_in_the_gas_eV": 1.19}, "notes_on_the_results": {"doubts": ["Its saddle wasn't followed down to the reactants and the products."]}}]}, "Si₃N₄": "It isn't given here, since this layer isn't shown to stay at any of these temperatures, by any of the methods."}, "precursor_on_a_layer_with_one_molecule_missing": {"Si₃N₄": "It isn't given here, since this layer isn't shown to stay at any of these temperatures, by any of the methods."}, "run_times": {"about": "Measured hours of all the calculations that this pair draws on, most of which other records share. A card is a GPU.", "programs": ["dft", "dft", "PET-MAD-S 1.6.0", "simple-dftd3 1.7"], "r²SCAN+rVV10": {"core_hours": 1031.48}, "rev-vdW-DF2": {"core_hours": 143.27}, "optB88-vdW": {"core_hours": 145.46}, "HSE06-D3(BJ)": {"core_hours": 1.15, "card_hours": 0.14}, "ωB97M-V": {"core_hours": 2.91, "card_hours": 0.24}, "searches, and other runs": {"core_hours": 450.27, "card_hours": 0.23}}}